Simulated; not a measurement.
{"formula": "TlMnNpCl6", "space_group": "P-31c", "property": "magnetic ground state among collinear orders", "method": {"name": "r²SCAN+U+rVV10 (U = 1.7 eV on Mn)", "program": "dft", "known_error": "On oxides and halides with a U in our tests, it told rightly whether a magnet has a net moment or is an antiferromagnet in 158 of 184, missed measured ordered moments by 0.3 μB on average, and gave an order to 10 of 11 that really have none."}, "notes": ["The moments are spins alone, and a site's is that within a sphere whose radius is about 0.4 of its atom's shortest bond.", "The values with spin–orbit coupling rest on a further run, with no atom moved and the spins started along c. All the others leave it out. A small change in an actinide's spin doesn't show that the coupling matters little.", "A partly filled 5f shell has several states in r²SCAN, and a calculation can end in one that is up to 0.1 eV per atom above the lowest, with another gap and another ranking of the magnetic orders.", "The moments on neptunium are the spins alone, without the orbital moment, which opposes the spin and is usually as large or larger. The real moments on neptunium, and their order, may be quite different, or they may vanish.", "r²SCAN puts the filled 5f levels of neptunium too high and the empty ones too low, so the real gap may be much wider than r²SCAN's, as it was by 1.5 to 2 eV in our tests of three dioxides.", "With spin–orbit coupling a gap in r²SCAN+U+rVV10 is usually too narrow, so it needn't be nearer the real one than the gap without."], "caution": "Some of these results are doubtful; see the notes after them.", "values": {"magnetic_order": "ferrimagnetic", "kind_of_order_is_decided_in_this_method": true, "net_moment_μB_per_formula_unit": 1.0, "magnetisation_T": 0.043, "site_moments_μB": {"Mn": 4.49, "Np": -3.68, "Cl": 0.03}, "with_spin_orbit": {"sizes_of_spin_moments_μB": {"Mn": 4.49, "Np": 3.55}, "net_spin_moment_μB_per_formula_unit": 1.11}, "without_it_on_the_same_k_points": {"sizes_of_spin_moments_μB": {"Mn": 4.49, "Np": 3.68}, "net_spin_moment_μB_per_formula_unit": 1.0}, "list_of_orders_from_another_structure_or_filling": [{"order": "spins opposed in 2/3 of the Mn–Np pairs at 4.03 Å and half at 6.48 Å", "energy_meV_per_magnetic_atom": -29}, {"order": "spins opposed in 2/3 of the Mn–Np pairs at 4.03 Å and all at 6.48 Å", "energy_meV_per_magnetic_atom": -29}, {"order": "spins opposed in 2/3 of the Mn–Np pairs at 4.03 Å and none at 6.48 Å", "energy_meV_per_magnetic_atom": -29}, {"order": "spins opposed in 1/3 of the Mn–Np pairs at 4.03 Å and half at 6.48 Å", "energy_meV_per_magnetic_atom": -27}, {"order": "spins opposed in all of the Mn–Np pairs at 4.03 Å and none at 6.48 Å", "energy_meV_per_magnetic_atom": -6.7}, {"order": "the ground state's order (spins opposed in all of the Mn–Np pairs at 4.03 Å and all at 6.48 Å)", "energy_meV_per_magnetic_atom": -6.5}, {"order": "parallel spins", "energy_meV_per_magnetic_atom": 0}]}, "structure": {"cell": {"a": 6.922, "c": 13.164}, "sites": [["Tl", "2b", 0, 0, 0], ["Mn", "2c", "1/3", "2/3", 0.25], ["Np", "2d", "2/3", "1/3", 0.25], ["Cl", "12i", 0.0218, 0.3848, 0.1363]], "relaxed_in": "r²SCAN+U+rVV10 (U = 1.7 eV on Mn)", "starting_structure": "a calculated one from the Alexandria database"}, "ground_state": {"method": "r²SCAN+U+rVV10", "program": "dft", "energy_above_hull_meV_per_atom": 82}, "notes_on_the_results": {"notes": ["By their coarse meshes of k-points, the list's energies can be several meV off.", "Spins are opposed in all of the Mn–Np pairs at 4.00 Å.", "This is the lowest state found from 13 collinear starts. The list's distances and energies, per Mn or Np atom, are from rougher runs with fewer k-points, on the structure to which parallel spins first relaxed. With the two compared states relaxed and with the full k-points, this state lies 7.1 meV per Mn or Np atom below parallel spins. The order that is lowest in the list ends 2.1 meV per Mn or Np atom above this one. The list leaves out further states, from −27 up.", "Parallel spins gain 30 meV per Mn or Np atom by a distortion that changes the crystal's symmetry, to which an opposed order led, and the comparison allows for that. Much of that gain may come from another filling of the f orbitals, and not from the atoms' moves.", "A distortion to a lower symmetry strains the crystal by up to 1.2% and shifts atoms by up to 0.06 Å, which is averaged out in the structure that is given.", "The list is from before parallel spins gained 30 meV per Mn or Np atom, so its differences hold much of that gain, and aren't couplings of the spins."]}}